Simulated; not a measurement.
{"formula": "Ga4GeSb2Te", "space_group": "I-42m", "property": "infrared spectrum", "method": {"name": "r²SCAN+rVV10, from the harmonic vibrations at Γ and the Born charges, with the response to a field in r²SCAN", "program": "dft", "known_error": "In our tests of r²SCAN on 200 measured infrared and Raman lines of 41 crystals, half of the frequencies were within 1.6% and nine in ten within 7%, soft ones worst, but no intensity was compared with a measurement."}, "notes": ["By symmetry, the optical modes are 2A1 + 2B1, seen in Raman spectra alone; 4B2 + 6E, seen in both Raman and infrared spectra; and A2, seen in neither.", "The lines are at their harmonic, transverse frequencies. Stability away from Γ wasn't calculated. Only some are described one by one, mostly the strongest. Intensities are areas, averaged over directions and for a mole of the formula as it's written. A relative one has the largest as 100. Brackets give the direction of the field that is absorbed. Only the main shares of the kinetic energy are given. A line with no motion named may still stretch bonds.", "The remaining notes are on the crystal's structure and ground state.", "The ground state's two gaps alone don't show whether spin–orbit coupling has inverted the bands.", "Without spin–orbit coupling, a narrow gap in r²SCAN+rVV10 of a compound of Sb, Te, Hg or Tl can be too wide as well as too narrow.", "With spin–orbit coupling a gap in r²SCAN+rVV10 is usually too narrow, unless the bands are inverted, so it needn't be nearer the real one than the gap without."], "caution": "Some of these results are doubtful; see the notes after them.", "structure": {"cell": {"a": 6.023, "c": 12.047}, "sites": [["Ga", "8i", 0.228, 0.228, 0.1222], ["Ge", "2a", 0, 0, 0], ["Sb", "4d", 0, 0.5, 0.25], ["Te", "2b", 0, 0, 0.5]], "relaxed_in": "r²SCAN+rVV10", "starting_structure": "a calculated one, made by putting other elements into a structure from the Materials Project or the Crystallography Open Database and relaxing it with the learned potential PET-OMat"}, "values": {"infrared_active_lines": 10, "strongest_line_cm-1": 220, "its_intensity_km_per_mol": 282, "total_intensity_km_per_mol": 921, "highest_polar_longitudinal_frequency_cm-1": 278, "lines": [{"frequency_cm-1": 57, "symmetry": "E (⊥ c)", "relative_intensity": 0, "raman_active": true, "kinetic_energy": "Ga 47%, Sb 26%, Te 20%"}, {"frequency_cm-1": 138, "symmetry": "E (⊥ c)", "relative_intensity": 39, "raman_active": true, "kinetic_energy": "Te 49%, Sb 21%, Ge 17%"}, {"frequency_cm-1": 148, "symmetry": "B2 (∥ c)", "relative_intensity": 12, "raman_active": true, "kinetic_energy": "Te 47%, Ga 32%, Sb 16%"}, {"frequency_cm-1": 181, "symmetry": "E (⊥ c)", "relative_intensity": 32, "raman_active": true, "kinetic_energy": "Sb 42%, Ga 39%"}, {"frequency_cm-1": 190, "symmetry": "B2 (∥ c)", "relative_intensity": 58, "raman_active": true, "kinetic_energy": "Sb 47%, Ga 38%"}, {"frequency_cm-1": 220, "symmetry": "E (⊥ c)", "relative_intensity": 100, "raman_active": true, "kinetic_energy": "Ga 60%, Sb 39%"}, {"frequency_cm-1": 262, "symmetry": "E (⊥ c)", "relative_intensity": 55, "raman_active": true, "kinetic_energy": "Ga 49%, Ge 45%", "motion": "stretches Ga–Ge"}, {"frequency_cm-1": 275, "symmetry": "B2 (∥ c)", "relative_intensity": 29, "raman_active": true, "kinetic_energy": "Ge 49%, Ga 48%", "motion": "stretches Ga–Ge"}], "all_absorbing_lines_cm-1": [57, 82, 89, 138, 148, 181, 190, 220, 262, 275], "their_relative_intensities": [0, 0, 1, 39, 12, 32, 58, 100, 55, 29]}, "ground_state": {"method": "r²SCAN+rVV10", "program": "dft", "energy_above_hull_meV_per_atom": 5, "magnetic_order": "none"}, "notes_on_the_results": {"notes": ["The Born charges, as means over directions and each element's atoms, are 1.81 for Ga, −0.93 for Ge, −1.74 for Sb and −2.81 for Te.", "Spin–orbit coupling may invert the bands, and these values, which leave it out, could then be far off."]}, "run_times": {"this_property": ["r²SCAN+rVV10 finite-difference Γ-point phonons with their ground state (8 atoms, 200 k-points): 3.8 min on 16 vCPUs (AMD EPYC).", "r²SCAN DFPT permittivity and Born charges with their ground state (8 atoms, 200 k-points, 4,320-point k-mesh for the field's response in a reduced basis): 49 min on 32 vCPUs (Intel Xeon).", "Together these used 27 vCPU-hours."]}}